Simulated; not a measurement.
{"formula": "Na2C2O4", "space_group": "P2_1/c", "property": "Seebeck coefficient against doping and temperature", "of": {"carriers": "holes"}, "method": {"name": "Boltzmann equation at a constant relaxation time, on HSE06's bands with spin–orbit coupling, as our own script fitted them to its levels and r²SCAN's", "program": "The DFT code and BoltzTraP2 26.3.1", "known_error": "In our only tests with gaps over 1 eV in r²SCAN, on three oxides and TiCoSb, whose gaps reach 2.2 eV, it fell short of all 14 measured coefficients, typically by a third. Our checks add no k-points between the lines that a note describes, so a value can occasionally be off by several times what they show, above all where many bands cross near an edge, as in a supercell."}, "notes": ["Each mass is that of one parabolic band with as many holes and the same conductivity or Seebeck coefficient.", "While one sign of carrier conducts, the coefficient depends on how the relaxation time changes with energy, and not on its length. The second set of values has scattering in proportion to the density of states, which in doped crystals missed measurements by more, nearly always falling short, and sometimes had the wrong sign.", "Doping only moves the Fermi level in the static crystal's bands, which is crude at 10²¹ per cm³. Phonon drag and polarons are left out, and whether the crystal can be so doped or so heated isn't calculated.", "The remaining notes are on the crystal's structure and ground state.", "The gap in r²SCAN is typically 20 to 30% too narrow, by our tests."], "caution": "Some of these results are doubtful; see the notes after them.", "values": {"net_doping_per_cm3": [1e+18, 1e+19, 1e+20, 1e+21], "seebeck_coefficient_microvolt_per_K": {"300 K": [809, 610, 412, 219], "600 K": [856, 658, 460, 260], "900 K": [873, 675, 476, 276]}, "seebeck_coefficient_with_scattering_by_density_of_states_microvolt_per_K": {"300 K": [766, 568, 371, 190], "600 K": [857, 659, 461, 265], "900 K": [882, 684, 485, 286]}, "seebeck_coefficient_by_axis_microvolt_per_K": {"best conducting": {"300 K": [805, 606, 409, 216], "600 K": [853, 654, 456, 256], "900 K": [869, 671, 472, 272]}, "second": {"300 K": [815, 616, 418, 223], "600 K": [864, 666, 467, 268], "900 K": [881, 683, 484, 284]}, "third": {"300 K": [840, 641, 442, 239], "600 K": [860, 661, 463, 261], "900 K": [877, 678, 480, 280]}}, "conductivity_over_relaxation_time_1e18_per_ohm_m_s": {"300 K": [0.006, 0.06, 0.6, 5.6], "600 K": [0.0044, 0.044, 0.44, 4.3], "900 K": [0.0035, 0.035, 0.35, 3.4]}, "conductivity_over_relaxation_time_by_axis_1e18_per_ohm_m_s": {"best conducting": {"300 K": [0.012, 0.12, 1.2, 11], "600 K": [0.0089, 0.089, 0.88, 8.5], "900 K": [0.0069, 0.069, 0.69, 6.7]}, "second": {"300 K": [0.0051, 0.051, 0.51, 4.8], "600 K": [0.004, 0.04, 0.39, 3.8], "900 K": [0.0033, 0.033, 0.32, 3.2]}, "third": {"300 K": [0.00057, 0.0057, 0.057, 0.58], "600 K": [0.00047, 0.0047, 0.047, 0.46], "900 K": [0.00038, 0.0038, 0.037, 0.36]}}, "fermi_level_below_the_valence_band_top_eV": {"300 K": [-0.18, -0.13, -0.07, 0.0], "600 K": [-0.42, -0.3, -0.18, -0.06], "900 K": [-0.67, -0.49, -0.31, -0.13]}, "conductivity_mass_in_electron_masses": {"300 K": [4.7, 4.7, 4.7, 5.0], "600 K": [6.4, 6.4, 6.4, 6.6], "900 K": [8.0, 8.0, 8.1, 8.3]}, "seebeck_mass_in_electron_masses": {"300 K": [11, 11, 11, 11], "600 K": [8.3, 8.3, 8.3, 8.0], "900 K": [6.3, 6.3, 6.3, 6.0]}, "highest_power_factor_over_relaxation_time_1e10_W_per_m_K2_s": {"300 K": 27, "600 K": 29, "900 K": 26}, "doping_at_that_power_factor_per_cm3": {"300 K": 1e+21, "600 K": 1e+21, "900 K": 1e+21}, "seebeck_coefficient_at_that_power_factor_microvolt_per_K": {"300 K": 219, "600 K": 260, "900 K": 276}, "gap_of_these_bands_eV": 5.18}, "structure": {"cell": {"a": 3.435, "b": 5.245, "c": 10.347, "beta": 92.44}, "sites": [["Na", "4e", 0.2005, 0.0565, 0.1439], ["C", "4e", 0.3851, 0.0429, 0.4361], ["O", "4e", 0.2752, 0.2292, 0.9301], ["O", "4e", 0.3276, 0.6224, 0.8496]], "relaxed_in": "r²SCAN", "starting_structure": "a measured one from the Crystallography Open Database"}, "ground_state": {"method": "r²SCAN", "program": "dft", "energy_above_hull_meV_per_atom": 22, "magnetic_order": "none"}, "notes_on_the_results": {"notes": ["The bands are r²SCAN's, corrected by a fit to HSE06's own levels at 43 k-points. Near the edges the fit misses a point that is left out of it by about 5 meV, on average.", "The bands have a gap of 5.18 eV, against a gap of 3.86 eV in r²SCAN with spin–orbit coupling.", "Within 0.3 eV of their top, the valence bands have maxima at Γ (one valley), at the zone-boundary point k = (0.5, 0.5, −0.5) (one valley, shared by 2 bands, 0.02 eV lower) and at a point near k = (0.24, 0.21, 0.14) (2 valleys, 0.27 eV lower). Here k is in the reciprocal axes of the conventional cell. Valleys with a barrier of under 15 meV between them count as one. Where two bands cross, the interpolation can make the crossing look like a valley.", "The sums count the calculated bands' states within 1.2 eV of the band edges, with BoltzTraP2's limit on the Fermi function's argument (fd._FD_XMAX) set to 60. For the second set, our script finds the mean squared velocity at each energy in bins of 0.005 meV, on up to eight randomly shifted k-meshes.", "BoltzTraP2 interpolated the bands from 878 k-points that symmetry leaves distinct, and misses further points near the edges by about 1 meV. The crystal's lattice planes lie up to 10.3 Å apart, so each k-point near a band edge was put on a line of 12 across the zone, at right angles to those planes. As a check, the sums were repeated with lines of half as many, and with a Fourier series that is smoother from one line to the next, each time with other random shifts. That changes the given tables of Seebeck coefficients and conductivities by 5% or less, with a coefficient's size taken as at least 86 μV/K and at most 500.", "The values without an axis are for grains of all orientations side by side. In so low a symmetry the axes are the conductivity's principal ones, which are found anew at each doping and temperature. It can conduct under 5% as well along the third as it does at best, so the coefficient there is of little use.", "The highest power factor is sought among the dopings of 10¹⁷ to 10²¹ per cm³ that give the coefficient the carriers' own sign, and leave the Fermi level within 0.5 eV of the gap. At 300, 600 and 900 K it is still rising at one of those limits.", "The remaining notes are on the crystal's structure and ground state.", "Learned potentials relaxed some other structures of this formula and put them higher, and DFT didn't calculate them, so one may still be lower."]}, "run_times": {"this_property": ["r²SCAN+SOC single point with band energies, 6 runs (16 atoms, 56 k-points): from 9 s (bands at 24 k-points) to 24 s (bands at 117 k-points) on 16 vCPUs (AMD EPYC), summing to 85 s.", "Gaussian-process model of a hybrid's correction to the bands, 3 runs: 1 to 2 s each on 4 vCPUs (AMD EPYC), summing to 5 s.", "HSE06+SOC single point with band energies, 2 runs (16 atoms, 24 k-points, light settings): 70 s (bands at 18 k-points) and 74 s (bands at 14 k-points) on 16 vCPUs (AMD EPYC).", "r²SCAN+SOC single point with band energies, 5 runs (16 atoms, 56 k-points, bands at 121 k-points): 21 to 84 s each on 16 vCPUs (Intel Xeon), summing to 4.6 min.", "BoltzTraP2, band interpolation and Boltzmann transport, 3 runs (16 atoms, 10 bands): from 30 s to 40 s (both of those: 878 irreducible k-points) on 4 vCPUs (Intel Xeon), summing to 1.7 min.", "BoltzTraP2, band interpolation and search for valleys (16 atoms, 10 bands, 279 irreducible k-points): 5 s on 4 vCPUs (Intel Xeon).", "Together these used 2.4 vCPU-hours."]}}